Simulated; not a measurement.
{"formula": "Ba3FeO4", "space_group": "R-3c", "property": "infrared spectrum", "method": {"name": "r²SCAN+U (U = 2.5 eV on Fe), from the harmonic vibrations at Γ and the Born charges, with those charges from Berry phases, and with the electronic permittivity in HSE06", "program": "dft", "known_error": "In our tests of r²SCAN on 200 measured infrared and Raman lines of 41 crystals, half of the frequencies were within 1.6% and nine in ten within 7%, soft ones worst, but no intensity was compared with a measurement; none of those tests was on a magnet."}, "notes": ["In our tests HSE06's electronic permittivity was 5% below the measured one in MnO, and 7 to 25% below PBEsol+U's in four oxides.", "By symmetry, the optical modes are 2A1g + 7Eg, seen in Raman spectra alone; 5A2u + 8Eu, seen in infrared spectra alone; and 3A1u + 5A2g, seen in neither.", "Only a few kinds of bond are examined in naming a mode's motion, so it may also stretch others.", "The magnetic order has less symmetry than the atoms, and the modes are averaged over its domains, so any splitting that it causes is left out.", "The lines are at their harmonic, transverse frequencies. Stability away from Γ wasn't calculated. Intensities are areas, averaged over directions and for a mole of the formula as it's written. A relative one has the largest as 100, and is null where symmetry forbids the line. Brackets give the direction of the field that is absorbed. Only the main shares of the kinetic energy are given.", "The remaining notes are on the crystal's structure and ground state.", "In our tests on oxides, the gap in r²SCAN with a U missed measured ones by 0.5 eV on average, and was about as often too wide as too narrow.", "r²SCAN+U can choose the wrong magnetic order, or give one to a crystal that really has none."], "structure": {"cell": {"a": 7.905, "c": 16.714}, "sites": [["Ba", "18e", 0.418, 0, 0.25], ["Fe", "6a", 0, 0, 0.25], ["O", "6b", 0, 0, 0], ["O", "18e", 0.7637, 0, 0.25]], "relaxed_in": "r²SCAN+U (U = 2.5 eV on Fe)", "starting_structure": "a guess, made by putting other elements into another crystal's structure, and relaxing or resizing it with learned potentials"}, "values": {"infrared_active_lines": 13, "strongest_line_cm-1": 583, "its_intensity_km_per_mol": 1247, "total_intensity_km_per_mol": 4809, "highest_polar_longitudinal_frequency_cm-1": 644, "lines": [{"frequency_cm-1": 59, "symmetry": "Eg", "relative_intensity": null, "raman_active": true, "kinetic_energy": "Ba 99%"}, {"frequency_cm-1": 70, "symmetry": "Eg", "relative_intensity": null, "raman_active": true, "kinetic_energy": "Ba 100%"}, {"frequency_cm-1": 71, "symmetry": "Eu (⊥ c)", "relative_intensity": 1, "raman_active": false, "kinetic_energy": "Ba 99%"}, {"frequency_cm-1": 80, "symmetry": "A2u (∥ c)", "relative_intensity": 22, "raman_active": false, "kinetic_energy": "Ba 67%, O 16%, Fe 16%"}, {"frequency_cm-1": 89, "symmetry": "A1g", "relative_intensity": null, "raman_active": true, "kinetic_energy": "Ba 100%"}, {"frequency_cm-1": 92, "symmetry": "A2g", "relative_intensity": null, "raman_active": false, "kinetic_energy": "Ba 80%, Fe 17%"}, {"frequency_cm-1": 102, "symmetry": "A2u (∥ c)", "relative_intensity": 10, "raman_active": false, "kinetic_energy": "O 43%, Ba 40%, Fe 17%"}, {"frequency_cm-1": 108, "symmetry": "Eg", "relative_intensity": null, "raman_active": true, "kinetic_energy": "Ba 60%, Fe 29%"}, {"frequency_cm-1": 113, "symmetry": "A1u", "relative_intensity": null, "raman_active": false, "kinetic_energy": "Ba 100%"}, {"frequency_cm-1": 123, "symmetry": "Eu (⊥ c)", "relative_intensity": 35, "raman_active": false, "kinetic_energy": "O 49%, Ba 40%"}, {"frequency_cm-1": 124, "symmetry": "Eu (⊥ c)", "relative_intensity": 0, "raman_active": false, "kinetic_energy": "O 54%, Ba 43%"}, {"frequency_cm-1": 128, "symmetry": "A2g", "relative_intensity": null, "raman_active": false, "kinetic_energy": "Fe 56%, O 26%, Ba 19%", "motion": "shifts FeO₃ groups"}, {"frequency_cm-1": 147, "symmetry": "A2u (∥ c)", "relative_intensity": 29, "raman_active": false, "kinetic_energy": "O 82%"}, {"frequency_cm-1": 155, "symmetry": "A2g", "relative_intensity": null, "raman_active": false, "kinetic_energy": "Ba 82%"}, {"frequency_cm-1": 168, "symmetry": "Eu (⊥ c)", "relative_intensity": 70, "raman_active": false, "kinetic_energy": "Ba 39%, O 38%, Fe 23%"}, {"frequency_cm-1": 168, "symmetry": "Eg", "relative_intensity": null, "raman_active": true, "kinetic_energy": "Ba 39%, Fe 33%, O 29%", "motion": "shifts FeO₃ groups"}, {"frequency_cm-1": 181, "symmetry": "A2u (∥ c)", "relative_intensity": 19, "raman_active": false, "kinetic_energy": "O 78%, Fe 22%"}, {"frequency_cm-1": 205, "symmetry": "Eg", "relative_intensity": null, "raman_active": true, "kinetic_energy": "O 99%", "motion": "turns FeO₃ groups"}, {"frequency_cm-1": 206, "symmetry": "A2g", "relative_intensity": null, "raman_active": false, "kinetic_energy": "O 82%, Ba 17%", "motion": "turns FeO₃ groups"}, {"frequency_cm-1": 208, "symmetry": "Eu (⊥ c)", "relative_intensity": 37, "raman_active": false, "kinetic_energy": "O 79%, Fe 20%", "motion": "bends FeO₃ groups"}, {"frequency_cm-1": 215, "symmetry": "Eu (⊥ c)", "relative_intensity": 45, "raman_active": false, "kinetic_energy": "O 95%"}, {"frequency_cm-1": 221, "symmetry": "A2u (∥ c)", "relative_intensity": 11, "raman_active": false, "kinetic_energy": "O 69%, Fe 30%", "motion": "bends FeO₃ groups"}, {"frequency_cm-1": 247, "symmetry": "A2g", "relative_intensity": null, "raman_active": false, "kinetic_energy": "O 75%, Fe 23%", "motion": "bends FeO₃ groups"}, {"frequency_cm-1": 257, "symmetry": "A1u", "relative_intensity": null, "raman_active": false, "kinetic_energy": "O 100%"}, {"frequency_cm-1": 274, "symmetry": "Eg", "relative_intensity": null, "raman_active": true, "kinetic_energy": "O 87%", "motion": "bends FeO₃ groups"}, {"frequency_cm-1": 356, "symmetry": "Eu (⊥ c)", "relative_intensity": 6, "raman_active": false, "kinetic_energy": "O 95%"}, {"frequency_cm-1": 575, "symmetry": "Eg", "relative_intensity": null, "raman_active": true, "kinetic_energy": "O 74%, Fe 26%", "motion": "stretches Fe–O antisymmetrically"}, {"frequency_cm-1": 583, "symmetry": "Eu (⊥ c)", "relative_intensity": 100, "raman_active": false, "kinetic_energy": "O 76%, Fe 23%", "motion": "stretches Fe–O antisymmetrically"}, {"frequency_cm-1": 593, "symmetry": "A1g", "relative_intensity": null, "raman_active": true, "kinetic_energy": "O 100%", "motion": "stretches Fe–O symmetrically"}, {"frequency_cm-1": 606, "symmetry": "A1u", "relative_intensity": null, "raman_active": false, "kinetic_energy": "O 100%", "motion": "stretches Fe–O symmetrically"}]}, "ground_state": {"method": "r²SCAN+U", "program": "dft", "energy_above_hull_meV_per_atom": 0, "magnetic_order": "antiferromagnetic"}, "notes_on_the_results": {"notes": ["The Born charges, as means over directions and each element's atoms, are 2.73 for Ba, 1.19 for Fe and −2.34 for O. A line's dipole needn't follow from the mean Born charges, since their principal values run from −0.42 to 2.00 for Fe and from −2.84 to −1.68 for O."]}, "run_times": {"this_property": ["r²SCAN+U finite-difference Γ-point phonons with their ground state (32 atoms, 36 k-points, spin-polarised): 15 min on 16 vCPUs (Intel Xeon).", "r²SCAN+U single point with Berry-phase polarisation, 17 runs (32 atoms, 4×4×4 k-mesh, spin-polarised): 20 s to 3.2 min each on 16 vCPUs (Intel Xeon), summing to 35 min.", "HSE06 single point (32 atoms, 16 k-points, spin-polarised): 7.5 min on 16 vCPUs (Intel Xeon).", "HSE06 DFPT permittivity and Born charges with their ground state (32 atoms, 16 k-points, further k-points of its own for the field's response, spin-polarised): 14 min on 32 vCPUs (Intel Xeon).", "Together these used 23 vCPU-hours."]}}